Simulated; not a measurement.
{"formula": "Cs2RbV3F12", "space_group": "P-1", "property": "magnetocrystalline anisotropy and orbital moments", "method": {"name": "r²SCAN with spin–orbit coupling, in the projected form, by second variation, without the spins' canting", "program": "dft", "known_error": "Our tests hardly cover such a crystal, and so don't give its error. r²SCAN has no unique form for spins that can tilt. On 60 random magnets with small cells, in the DFT code but with older PAW data and coarser k-meshes, the spin–orbit part in its multicollinear form, which we trust less, differed from the projected form's by a median of 21%, and had the other sign for 6."}, "notes": ["These values belong to the calculated collinear order, which may well not be the real one, and another order would have others.", "The anisotropy field is 2K/M, the magnetic hardness is √(K/μ₀M²), and the bound on the energy product is for a coercivity as large as that field.", "An element's sites are numbered as they come in the structure.", "The remaining notes are on the crystal's structure and ground state.", "The crystal's structure is within 0.1 Å of space group C2/m.", "In our tests on five chlorides and bromides, the gap in r²SCAN with a U was up to 1.5 eV too narrow. We have tested no fluoride, whose gap may be several eV too narrow.", "r²SCAN+U can choose the wrong magnetic order, or give one to a crystal that really has none.", "With a U, an order of the d orbitals can distort a crystal far more than it really does."], "caution": "Some of these results are doubtful; see the notes after them.", "structure": {"cell": {"a": 7.452, "b": 7.494, "c": 7.495, "alpha": 60.28, "beta": 62.68, "gamma": 62.72}, "sites": [["Cs", "2i", 0.1518, 0.6327, 0.6281], ["Rb", "1a", 0, 0, 0], ["V", "1d", 0.5, 0, 0], ["V", "1e", 0.5, 0.5, 0], ["V", "1f", 0.5, 0, 0.5], ["F", "2i", 0.2077, 0.0528, 0.5698], ["F", "2i", 0.208, 0.5693, 0.0521], ["F", "2i", 0.2128, 0.1164, 0.1272], ["F", "2i", 0.4375, 0.1024, 0.7328], ["F", "2i", 0.4401, 0.7218, 0.1016], ["F", "2i", 0.4749, 0.2974, 0.3074]], "relaxed_in": "r²SCAN+U (U = 1 eV on V)", "starting_structure": "a calculated one from the Alexandria database"}, "values": {"anisotropy_constant_MJ_per_m3": 0.15, "anisotropy_energy_meV_per_magnetic_atom": 0.093, "easy_axis": "[1 −0.40 −0.19]", "hard_axis": "[−0.13 −0.63 1]", "direction_is_clear_of_the_known_error": null, "anisotropy_field_T": 1.6, "magnetic_hardness_parameter": 1.89, "bound_on_the_energy_product_kJ_per_m3": 10, "spin_magnetisation_T": 0.23, "orbital_moments_μB": {"spins along [1 −0.40 −0.19]": {"V2": -0.043, "V3": -0.042, "V1": -0.042}, "spins along [0.02 1 0.31]": {"V2": -0.037, "V3": -0.014, "V1": -0.013}}}, "ground_state": {"method": "r²SCAN+U", "program": "dft", "energy_above_hull_meV_per_atom": 0, "magnetic_order": "ferromagnetic", "kind_of_order_is_decided_in_this_method": false}, "notes_on_the_results": {"notes": ["These values may be far off, even in sign, since it is an insulator whose V has 2 of one spin's d orbitals, and none of the other's, over 80% full.", "Spin–orbit coupling is added to the collinear state by second variation. In r²SCAN the spin moments within atomic spheres are V2 1.50, V3 1.51, V1 1.49 μB. This calculation leaves out the U, so its moments and gap differ from the ground state's. Without spin–orbit coupling, and on a rough k-mesh, the gap is about 1.1 eV.", "The easiest direction comes out as [1 −0.40 −0.19]. Spins along [0.02 1 0.31] cost 0.093 meV per magnetic atom more, and along [−0.13 −0.63 1], the hardest, 0.105. The barrier between the first two is K = 0.146 MJ/m³. In our tests on insulators semilocal functionals have missed by as much as this K, so which direction is easiest is in some doubt.", "In meV per magnetic atom, the energy along [0.02 1 0.31] less that along [1 −0.40 −0.19] is made of +0.105 from spin–orbit coupling in second variation and −0.011 from the dipolar fields between the atoms (without a sample's shape). Half the change in each element's spin–orbit energy is Cs −0.001, Rb −0.001, V +0.095, F +0.011. That splits what two elements cause together equally between them, and would add up to the first part if second order were exact.", "Orbital moments are means over a site's atoms, projected on orthogonalised (Löwdin) atomic orbitals, in second variation, and positive where parallel to the atom's spin.", "The dipolar part is summed over the spin density of the run without spin–orbit coupling. It leaves out each atom's field on itself, taking an atom to be all the points that lie nearest to it. With touching spheres as the atoms, it would be −0.014 meV per magnetic atom, in place of −0.011.", "In its projected form, r²SCAN sees the spin density only along the direction that is being tested, so a tilt of the spins away from that direction has no exchange field. Symmetry lets the spins cant when they lie along some of these directions. The projected form leaves out the energy of that canting, which can exceed the whole anisotropy, and reverse its sign. Second variation in the multicollinear form, which includes canting but can also give an ion a false anisotropy, above all one of spin ½, would make the whole energy along [0.02 1 0.31] less that along [1 −0.40 −0.19] −0.032 meV per magnetic atom, in place of +0.093, and [0.01 1 −0.89] the easiest direction.", "The finest k-mesh has 216 points, with a smearing of 0.05 eV. The directions are compared by their free energies at that smearing. The PAW data and the cutoff, of 627 eV, are the defaults of the DFT code.", "The anisotropy is for 0 K, and includes the dipolar energy. We haven't tested the orbital moments against measurements. The anisotropy belongs to the distorted crystal, and can be quite different in space group R-3m, with which the relaxation began.", "The remaining notes are on the crystal's structure and ground state.", "The crystal's relaxation moved far from the starting structure.", "The crystal's relaxation began in space group R-3m with 18 atoms in the primitive cell, and didn't keep that symmetry.", "The magnetic order is undecided, since an order that lay near or below parallel spins in rougher runs has no final run on this structure."]}, "run_times": {"this_property": ["r²SCAN single point (18 atoms, 3×3×3 k-mesh, spin-polarised): 51 s on 4 vCPUs (Intel Xeon).", "NumPy and SciPy, dipolar sum over the spin density: 22 s on 4 vCPUs (Intel Xeon).", "r²SCAN single point with force-theorem magnetic anisotropy, continued from the converged state, 2 runs (18 atoms, 3×3×3 k-mesh, 6×6×6 k-mesh for the non-self-consistent bands, spin-polarised): 5.8 to 12 min each on 4 vCPUs (Intel Xeon).", "Together these used 74 vCPU-minutes."]}}